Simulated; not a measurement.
{"material": "amorphous As₄₂Sb₁₇Se₂₉Te₁₂", "family": "selector and phase-change alloys", "design": {"base": "As", "second": "Sb", "second_percent": 17, "third": "Te", "third_percent": 12, "fourth": "Se", "fourth_percent": 29}, "nominal_atomic_percent": {"As": 42.0, "Sb": 17.0, "Se": 29.0, "Te": 12.0}, "method": "One cell of this glass, which learned potentials quenched from the melt and DFT then relaxed. One cell's values scatter about the glass's. The melts were cooled under a load, which was chosen to bring six trial glasses near their measured densities. So fast a quench leaves more disorder than a real glass has, and the composition may really crystallise or unmix. VASP then calculated the cells in r²SCAN+rVV10 at one k-point, without spin. A cell counts as relaxed if no force is over 0.15 eV/Å. A learned potential proposes how the ions follow a strain or a field, and directions in which it slides are pinned. That can leave one cell's modulus a fifth too high. The moduli are Voigt's averages, an upper bound. Neighbours are counted within 0.4 Å of the sum of their covalent radii but not across four-membered rings, and their means are over the atoms. The mean bond length averages each kind of bond's median. The formation energy is from the elements' crystals and molecules, whose runs had their own cutoff and k-meshes, with no correction. The electrons' responses are plain r²SCAN's. The spectrum is of independent electrons on a finer mesh, with the empty bands raised by HSE06's shift. Tauc's line is fitted where α is 100,000 to 400,000 per cm. The index is at 1550 nm, from that spectrum alone. The index leaves out the defects' absorption, below the Tauc gap or under 0.25 eV in r²SCAN. A nearly gapless cell's index can be a fifth from the others'.", "check_against_measurements": {"summary": "Against measurements on chalcogenide films and glasses, this method's mean error, and its root-mean-square error in a change, were: density 3% low and 4% (32 cases, and 1 with no value); Young's modulus 14% low and 20% (32 cases); index 7% high and 11% (18 cases); dielectric constant κ 4% high and 24% (8 cases, and 2 with no value); Tauc gap 22% low and 29% (27 cases). Over amorphous materials of all sorts, they were 1% high and 2% for 50 bond lengths, and 1% high and 13% for 53 coordination numbers. Between like materials the Tauc gap did no better than predicting no change. There were too few cases to judge dielectric constant κ. No formation energy or thermal conductivity was compared.", "properties": {"density": {"bar": "met", "least_change_taken_as_resolved": "10%"}, "Young's modulus": {"bar": "missed, with an error in a change of 20%, against a bar of 13% and 44% for predicting no change", "least_change_taken_as_resolved": "22%"}, "refractive index": {"bar": "missed, with an error in a change of 11%, against a bar of 3.5% and 22% for predicting no change", "least_change_taken_as_resolved": "13%"}, "mean bond length": {"bar": "missed, with an error in a change of 2.7% among films, against a bar of 2% and 22% for predicting no change", "least_change_taken_as_resolved": "4%"}, "mean coordination number": {"bar": "missed, with an error in a change of 13% (15% among films), against a bar of 10% and 69% for predicting no change", "least_change_taken_as_resolved": "17%"}}, "failed": {"Tauc gap, between like materials": "an error in a change of 29%, against a bar of 9% and 24% for predicting no change"}}, "atoms_in_the_cell": {"As": 43, "Sb": 17, "Se": 29, "Te": 12}, "density_g_per_cm3": 5.104, "youngs_modulus_gpa": 21.268, "mean_coordination": 2.634, "mean_bond_length_angstrom": 2.573, "formation_energy_ev_per_atom": 0.001, "bulk_modulus_gpa": 17.709, "shear_modulus_gpa": 8.181, "failures": [], "structure_from_the_learned_potential": {"cubic_cell_side_angstrom": 14.305, "positions_angstrom": {"As": [[7.444, 10.513, 14.194], [9.537, 12.883, 14.021], [2.447, 10.767, 10.456], [11.734, 9.817, 2.294], [0.694, 1.078, 6.812], [1.018, 12.403, 9.23], [11.929, 5.341, 11.74], [0.827, 12.837, 1.291], [0.697, 0.58, 2.723], [2.061, 2.972, 12.163], [14.093, 3.877, 2.373], [6.872, 2.764, 0.676], [7.077, 12.868, 13.644], [6.93, 1.431, 2.812], [3.678, 6.695, 1.88], [12.748, 12.844, 0.525], [10.769, 0.633, 11.226], [12.215, 0.088, 9.292], [7.431, 13.028, 11.132], [5.547, 8.235, 1.615], [3.402, 12.984, 6.503], [8.727, 1.262, 6.333], [0.419, 7.007, 12.503], [9.841, 12.666, 11.566], [12.297, 0.864, 1.224], [6.135, 10.445, 8.338], [1.483, 1.624, 14.184], [13.796, 8.974, 11.243], [4.333, 2.606, 0.666], [1.82, 7.856, 2.938], [9.21, 8.619, 7.312], [1.459, 13.663, 13.332], [8.482, 14.213, 8.368], [9.027, 1.761, 9.928], [2.153, 8.536, 13.478], [5.146, 9.634, 13.947], [2.983, 1.046, 5.864], [13.406, 1.924, 13.613], [1.059, 10.499, 12.449], [10.562, 12.85, 8.272], [3.092, 0.591, 3.424], [3.933, 13.207, 13.481], [0.804, 9.234, 1.125]], "Sb": [[5.175, 5.553, 3.954], [1.187, 8.582, 8.304], [5.265, 7.939, 7.632], [5.376, 9.98, 3.618], [11.853, 2.612, 5.342], [3.571, 0.812, 9.252], [5.033, 4.878, 7.743], [13.138, 7.565, 0.343], [9.148, 8.356, 9.998], [12.044, 7.83, 5.474], [9.879, 1.197, 0.078], [13.232, 4.819, 8.432], [6.265, 5.556, 11.438], [8.971, 13.395, 4.828], [7.795, 11.209, 2.49], [6.131, 1.701, 5.835], [9.265, 6.237, 14.194]], "Se": [[9.701, 4.433, 12.4], [12.664, 3.375, 10.651], [7.397, 1.125, 11.565], [5.948, 13.742, 2.14], [0.114, 3.068, 5.599], [4.065, 1.763, 11.636], [11.064, 4.431, 7.032], [13.344, 9.568, 4.091], [3.167, 9.158, 6.731], [11.522, 12.206, 2.513], [11.431, 9.491, 7.345], [7.301, 7.388, 12.935], [0.001, 6.175, 3.154], [5.655, 2.239, 8.439], [13.396, 4.218, 0.064], [0.003, 7.014, 6.54], [0.188, 10.914, 7.52], [6.34, 7.878, 4.965], [1.532, 2.332, 8.837], [11.808, 4.032, 3.141], [9.343, 1.034, 2.822], [3.776, 11.299, 0.709], [4.224, 12.15, 11.303], [7.071, 9.869, 10.468], [8.051, 10.7, 6.941], [3.556, 3.013, 2.895], [5.725, 13.176, 6.225], [11.923, 6.706, 9.699], [11.294, 13.071, 5.947]], "Te": [[0.093, 13.058, 4.559], [13.232, 12.542, 10.828], [7.86, 4.837, 1.917], [4.287, 7.497, 10.596], [3.329, 4.712, 13.693], [3.068, 5.11, 5.765], [2.601, 5.485, 9.671], [9.47, 8.886, 3.278], [7.296, 4.499, 5.894], [11.739, 9.32, 12.856], [7.975, 5.918, 9.237], [2.532, 11.795, 4.257]]}}, "structure_relaxed_by_dft": {"cubic_cell_side_angstrom": 14.366, "positions_angstrom": {"As": [[7.406, 10.649, 14.253], [9.488, 13.038, 14.188], [2.446, 10.718, 10.427], [11.837, 9.896, 2.289], [0.787, 1.023, 6.893], [1.097, 12.416, 9.119], [11.925, 5.197, 11.749], [0.834, 12.925, 1.334], [0.714, 0.564, 2.852], [2.134, 2.988, 12.178], [14.229, 3.92, 2.397], [6.834, 2.889, 0.644], [7.023, 13.066, 13.857], [7.004, 1.459, 2.686], [3.638, 6.716, 1.9], [12.837, 12.922, 0.534], [10.857, 0.549, 11.302], [12.161, 14.36, 9.268], [7.478, 13.266, 10.989], [5.503, 8.268, 1.539], [3.535, 12.963, 6.526], [8.771, 1.231, 6.278], [0.145, 6.952, 12.518], [9.754, 12.723, 11.708], [12.373, 0.879, 1.209], [6.166, 10.507, 8.338], [1.469, 1.673, 14.233], [13.693, 8.961, 11.238], [4.333, 2.618, 0.732], [1.764, 7.91, 2.939], [9.288, 8.646, 7.462], [1.354, 13.744, 13.395], [8.432, 14.276, 8.462], [9.187, 1.783, 9.962], [2.01, 8.379, 13.447], [5.101, 9.744, 13.95], [3.065, 0.962, 5.899], [13.457, 2.01, 13.66], [1.015, 10.408, 12.414], [10.451, 12.797, 8.387], [3.136, 0.525, 3.436], [3.804, 13.215, 13.483], [0.749, 9.19, 1.051]], "Sb": [[5.144, 5.643, 3.975], [1.154, 8.682, 8.336], [5.31, 7.954, 7.777], [5.417, 9.959, 3.592], [12.039, 2.511, 5.396], [3.697, 0.756, 9.287], [5.083, 4.857, 7.88], [13.022, 7.614, 0.38], [9.193, 8.554, 10.175], [12.1, 7.874, 5.598], [9.972, 1.242, 0.062], [13.308, 4.786, 8.45], [6.398, 5.639, 11.523], [9.075, 13.534, 4.734], [7.906, 11.093, 2.53], [6.194, 1.732, 5.819], [9.383, 6.181, 14.243]], "Se": [[9.617, 4.369, 12.424], [12.717, 3.275, 10.625], [7.479, 1.257, 11.574], [6.171, 13.75, 1.865], [0.214, 3.041, 5.666], [4.123, 1.757, 11.671], [11.165, 4.324, 7.06], [13.354, 9.62, 4.154], [3.211, 9.131, 6.801], [11.566, 12.305, 2.51], [11.528, 9.503, 7.505], [7.454, 7.476, 13.022], [0.058, 6.176, 3.292], [5.785, 2.191, 8.451], [13.406, 4.289, 0.127], [0.015, 7.05, 6.596], [0.184, 11.033, 7.364], [6.369, 7.913, 4.96], [1.696, 2.319, 8.867], [11.959, 3.95, 3.209], [9.402, 1.263, 2.748], [3.667, 11.321, 0.681], [4.172, 12.163, 11.33], [7.106, 10.068, 10.515], [8.073, 10.683, 6.937], [3.568, 2.999, 2.968], [5.841, 13.237, 6.024], [11.932, 6.617, 9.752], [11.189, 12.898, 6.07]], "Te": [[0.123, 13.11, 4.706], [13.401, 12.594, 10.73], [7.817, 4.94, 1.914], [4.436, 7.719, 10.688], [3.394, 4.703, 13.777], [3.116, 5.146, 5.897], [2.367, 6.053, 9.905], [9.566, 8.827, 3.172], [7.303, 4.569, 6.119], [11.783, 9.467, 12.983], [8.058, 6.137, 9.314], [2.562, 11.834, 4.293]]}}, "run_times": ["melt and quench on a learned NEP in LAMMPS, and an anneal on PET-MAD-S 1.6, 6 runs (99 to 101 atoms): 1,649 to 1,862 s each on 4 vCPUs (AMD EPYC).", "r²SCAN+rVV10 relaxation in VASP, 6 runs (99 to 101 atoms): 368 to 2,104 s each on 16 vCPUs (AMD EPYC, Intel Xeon).", "r²SCAN response to a field in VASP, 3 runs (99 to 101 atoms): 1,541 to 5,439 s each on 16 vCPUs (AMD EPYC, Intel Xeon).", "r²SCAN+rVV10 elastic constants in VASP, 6 runs (99 to 101 atoms): 744 to 1,152 s each on 16 vCPUs (AMD EPYC, Intel Xeon).", "HSE06 levels in VASP, 4 runs (99 to 101 atoms): 158 to 258 s each on 16 vCPUs (AMD EPYC, Intel Xeon).", "r²SCAN optical spectrum in VASP, 4 runs (99 to 101 atoms): 404 to 1,031 s each on 16 vCPUs (AMD EPYC, Intel Xeon).", "r²SCAN+rVV10 force constants in VASP (99 atoms): 457 s on 16 vCPUs (AMD EPYC).", "r²SCAN response to a field in VASP, with no result: 4,656 s on 16 vCPUs (Intel Xeon)."]}